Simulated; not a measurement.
{"formula": "Rh3IrPt2", "space_group": "P4/mmm", "property": "orbital make-up of the electronic states", "method": {"name": "r²SCAN, with Löwdin's projections of the states", "program": "our DFT code", "known_error": "In our tests on 61 crystals, our DFT code and VASP agreed within 0.05 eV on a centre and 1 point on a share nine times in ten, but another choice of orbitals often changes a share by 10 to 60% of itself, and typically moves a centre by 0.1 eV, or by 0.3 for an early metal's d and 0.7 for a metal's p."}, "notes": ["Our DFT code projects the states on free atoms' orbitals, made orthogonal by Löwdin's method, and our own script averages over energy, so counts and shares are approximate.", "A shell's centre is the mean energy of the middle 80% of its filled states, over all its element's atoms, and its marks are the means around their 10% and 90% points. Its count includes its share of the bonds, so a formally empty shell has one too.", "Energies are from the Fermi level, and states are counted down to −12 eV. A shell may have gaps between its marks, so its centre is a mean and needn't be a level. Weight in a distant band can pull a mark far out, and the centre too.", "Densities of states are of both spins, and are converged to about 5%, except beside narrow peaks and in dips. Those at the Fermi level are averaged over about 0.1 eV, so beside a steep edge they take in its tail.", "The rest of the states lies in shells that aren't named, such as most elements' outer s, or in no orbital, as between the atoms. Most metals' empty p shells aren't projected on, so their neighbours' counts and shares take in part of that weight.", "These states are calculated without spin–orbit coupling, which would split Ir 5d and Pt 5d.", "The remaining notes are on the crystal's structure and ground state.", "The magnetic orders were compared without spin–orbit coupling, which is strong on Rh, and can change which is lowest.", "r²SCAN can give a metal moments that are too large, or that the real one lacks, and can choose the wrong order."], "caution": "The crystal's structure or ground state is in some doubt; see the notes after the results.", "structure": {"cell": {"a": 2.719, "c": 11.647}, "sites": [["Rh", "1a", 0, 0, 0], ["Rh", "2g", 0, 0, 0.3404], ["Ir", "1d", 0.5, 0.5, 0.5], ["Pt", "2h", 0.5, 0.5, 0.1686]], "relaxed_in": "r²SCAN", "starting_structure": "a calculated one from the Alexandria database"}, "values": {"filled_shells": {"Rh 4d": {"electrons_per_atom": 8.2, "centre_eV": -3.03, "lower_mark_eV": -6.0, "upper_mark_eV": -0.6}, "Ir 5d": {"electrons_per_atom": 7.7, "centre_eV": -3.94, "lower_mark_eV": -6.4, "upper_mark_eV": -1.0}, "Pt 5d": {"electrons_per_atom": 8.9, "centre_eV": -3.77, "lower_mark_eV": -6.1, "upper_mark_eV": -1.0}}, "states_at_the_fermi_level_per_eV_per_atom": 1.15, "mean_states_per_eV_per_atom_in_ranges_from_the_fermi_level": {"−1.5 to 0 eV": 1.18, "−0.3 to 0 eV": 1.15, "0 to 0.3 eV": 1.28, "0 to 1.5 eV": 0.91}, "shares_at_the_fermi_level_percent": {"Rh 4d": 55, "Pt 5d": 26, "Ir 5d": 14, "the rest": 5}, "states_at_the_fermi_level_per_eV_per_atom_of_its_element": {"Rh 4d": 1.27, "Ir 5d": 0.99, "Pt 5d": 0.89}}, "ground_state": {"method": "r²SCAN", "program": "our DFT code", "energy_above_hull_meV_per_atom": 7, "magnetic_order": "antiferromagnetic", "kind_of_order_is_decided_in_this_method": false}, "notes_on_the_results": {"notes": ["Within 1.5 eV of the Fermi level the density of states, per eV and atom and averaged over about 0.1 eV, is highest (1.56) at +0.45 eV. Within 1.5 eV of the Fermi level it is lowest (0.27) at the upper end of that range.", "The remaining notes are on the crystal's structure and ground state.", "The magnetic order is undecided, since the lowest states are too close to rank with confidence."]}, "run_times": {"this_property": ["Our DFT code, r²SCAN single point with density of states (12 atoms, 507 k-points, 1,728-point k-mesh for the density of states, spin-polarised): 35 s on 16 vCPUs (AMD EPYC)."]}}